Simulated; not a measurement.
{"what": "Modifying a surface, as before an etch: NH₂ replaced by Br, on GaN(10-10), with one NH₂ on each top Ga and one H on each top N", "coverage": "6 exchanges in the cell, which is 6.1 per nm², or 1 for each (1×1) cell of the unreconstructed face", "series": "The coverage changes, through 1, 2, 4 and 6 in the cell.", "method": "Plane-wave PAW DFT in our DFT code, with a smooth cutoff centred on 570 eV, a Γ-centred 2×2 mesh, a dipole correction, and Gaussian smearing of 0.02 eV, extrapolated to zero. Slabs and gases were relaxed in r²SCAN+rVV10. RPBE, rev-vdW-DF2 and HSE06 are single points on the r²SCAN+rVV10 structures and lattice, and of those only rev-vdW-DF2 has dispersion. The cell keeps the untreated lattice, so a modified layer can be strained. Energies have no zero-point, thermal or spin–orbit terms, and none is a barrier. Each slab's energy had a search for lower electronic states, spin-polarised ones included (a lighter one in HSE06). Each gas is the lowest of a few shapes, in each functional's own lowest spin, which needn't be the measured ground state.", "starting_surface": "Ga₄₈H₃₆N₆₀, over 98.6 Å². The slab was cut from the bulk crystal, with 4 bilayers and the same ending on its back. That and the lowest 2 bilayers are held. The best arrangements from annealing with the learned potential PET-MAD-S were at most 0.01 eV lower in DFT.", "search": "Basin hopping with short anneals, on the learned potentials PET-MAD-XS and PET-MAD-S (1.6), which have no spin, tried 14,524 structures, with the added atoms on the surface, in its bonds and beneath it. The lowest structures on like materials, from other starting surfaces and with other added elements were also tried here, first on a learned potential. The surface's own atoms could move, but none was added or lost beyond the exchange, which fixes only the net composition. A structure didn't count if a molecule had come off (but for a hydride that hydrogen bonds hold), if two like added atoms had bonded, if one lay among the held atoms, or if it stood over 6 Å above the starting top. DFT calculated 8 of them and relaxed 2, with PET-MAD-S choosing the optimiser's steps. The lowest in this cell needn't be the real surface's form, nor one that it can reach.", "known_errors": "This surface's values haven't been checked against measurements. On elemental metals, r²SCAN+rVV10 overbound 14 measured adatoms by a mean 12% of their bonds (0.41 eV), and RPBE erred by 5%. Against nine measured enthalpies of reactions among main-group gases, the bare electronic energies were off by a mean 2% (0.16 eV) in r²SCAN+rVV10, 8% in RPBE, 5% in rev-vdW-DF2 and 2% in HSE06. Against four of tungsten's fluorides, which also lack spin–orbit coupling, r²SCAN+rVV10 overbound by a mean 7% (0.9 eV). Removal energies haven't been checked against measurements, and aren't etch rates. They can jump by several eV between coverages, with how well the hole heals. Of about 1,600 whose remaining atoms another calculation also reached, a fifth were over 10% lower with the rest in its lowest known form. RPBE's removal energies can be far below the others'. In one test each on Si, TiN and HfO₂, relaxing the slabs in RPBE at its own volume raised them by 1, 5 and 19% (up to 0.65 eV), which closed under a fifth of that difference. A second search, twice as hard and from another seed, ended over 0.05 eV a cell above or below the first in 3 of 78 plain overlayers, and in 33 of 76 rebuilt layers. Those 33 differed by a median 3% of the mean reaction energy (0.04 eV), and four by over 10%. On the same structures and one k-point, VASP differed from our DFT code by a mean 0.7% in both 173 reaction energies (0.01 eV) and 100 removal energies (0.03 eV).", "lowest_structure_in_r²SCAN+rVV10": "The added atoms lie on the surface, and break none of its back bonds.", "reaction_energies_eV (negative is downhill)": [{"reaction": "NH₂(surface) + HBr(g) → Br(surface) + NH₃(g)", "mean_from_the_starting_surface": {"r²SCAN+rVV10": -0.88, "RPBE": -0.76, "rev-vdW-DF2": -0.82, "HSE06": -0.85}, "methods_on_its_sign": "they agree", "mean_from_4_to_6_in_the_cell": {"r²SCAN+rVV10": -0.49, "RPBE": -0.36, "rev-vdW-DF2": -0.43, "HSE06": -0.46}}, {"reaction": "NH₂(surface) + 1/2 Br₂(g) → Br(surface) + 1/2 N₂(g) + H₂(g)", "mean_from_the_starting_surface": {"r²SCAN+rVV10": -0.41, "RPBE": -0.44, "rev-vdW-DF2": -0.42, "HSE06": -0.28}, "methods_on_its_sign": "they agree"}], "taking_off_an_atom": {"about": "The energy to take one atom of the surface into the gas, alone or with ligands from within 5 Å. PET-MAD-S ranked up to 12 unlike atoms that have enough within that reach, mostly with only their own and the nearest others, and DFT relaxed what the easiest of those left behind. That had no further search, so each value is an upper bound on its reaction's energy in this cell. A lone atom was taken from a modified site. Bonds and moves are net changes, since a like atom can drop into the hole. Only these products were tried.", "from_this_surface": [{"leaves_as": "GaBr₃(g)", "its_unpaired_electrons_in_r²SCAN+rVV10": 0, "energy_eV": {"r²SCAN+rVV10": 4.98, "RPBE": 2.37, "rev-vdW-DF2": 4.39, "HSE06": 3.95}, "methods_on_the_sign": "they agree", "bonds_cut": {"Ga–N": 3, "Ga–Br": 2}, "net_bonds_gained_by_the_rest": {"Ga–Br": 1}, "its_ligands": "It had 1 of its 3 ligands, and took 2 from other atoms.", "atoms_tried": 3, "largest_move_of_the_rest_Å": 1.54}]}, "the_modified_layer": {"about": "All in r²SCAN+rVV10, as means over each group. For the surface's own atoms, two numbers are the values before and after the modification. Bonds are judged by distance. A back bond joins two of the starting surface's atoms, other than H and terminal groups, and counts as broken once it's 25% longer or another atom has gone into it. ICOHP (more negative for a stronger covalent bond, and not a bond energy) and the bond order ICOBI come from our DFT code's own, still provisional projection, and compare only between bonds of the same elements. Bader's charges are left out where their basins are in doubt. Löwdin's depend on the projection, and show only trends.", "added_atoms": [{"atoms": "6 Br, bonded to 1 Ga", "height_over_those_Å": 2.21, "Bader_charge_e": -0.54, "Löwdin_charge_e": -0.19, "Br–Ga": {"length_Å": 2.313, "ICOHP_eV": -6.46, "ICOBI": 0.91}}], "lowest_and_highest_added_atom_over_the_starting_top_Å": [-0.35, -0.19], "mean_distance_to_the_nearest_like_added_atom_Å": {"Br": 3.31}, "the_surface's_atoms": [{"atoms": "6 Ga, bonded to 1 Br of the added atoms", "rise_Å": -0.01, "Bader_charge_e": [1.69, 1.61], "change_of_Löwdin_charge_e": -0.13, "back_bonds_an_atom": {"before": 3.0, "kept": 3.0}, "kept_back_bonds": {"to": "N", "length_Å": [1.954, 1.947], "ICOHP_eV": [-5.46, -5.43], "ICOBI": [0.643, 0.645]}}], "broken_back_bonds_in_the_cell": 0}, "levels_eV": {"about": "The edges are the highest filled and lowest empty levels on the mesh, from the vacuum over the top face. The whole slab's are often states of its untreated back, so the upper half's take only levels with a third or more of their weight above about the starting slab's middle, and can jump by 1 eV or more as a level crosses that share. They are a thin slab's, which may be surface states, and aren't the bulk's ionisation energy or electron affinity.", "edges": {"r²SCAN+rVV10": {"before": {"whole_slab": [-5.07, -2.49], "upper_half": [-5.35, -2.49]}, "after": {"whole_slab": [-6.29, -4.62], "upper_half": [-6.29, -4.62]}}, "HSE06": {"before": {"whole_slab": [-5.7, -2.14], "upper_half": [-5.94, -2.14]}, "after": {"whole_slab": [-6.76, -4.28], "upper_half": [-6.76, -4.28]}}}, "rise_of_the_vacuum_level_over_the_held_atoms'_potential": {"r²SCAN+rVV10": 2.16, "RPBE": 2.06, "rev-vdW-DF2": 2.04, "HSE06": 2.18}}, "other_structures": {"others_that_r²SCAN+rVV10_relaxed_to_within_0.01_to_0.2_eV_a_cell": 0, "some_with_other_sites_or_bonds (which needn't be the next lowest)": [{"r²SCAN+rVV10_energy_above_this_one_eV_a_cell": 1.18, "added_atoms": "6 Br bonded to 1 Ga. Broken bonds of the surface's own: 2. New ones: 2."}]}, "structure": {"about": "Relaxed in r²SCAN+rVV10, in Cartesian Å, and without its 96 deepest atoms.", "cell": [[10.845, 0.0, 0.0], [-4.937, 9.095, 0.0], [0.0, 0.0, 34.0]], "added": ["Br 0.22 2.93 15.87", "Br 5.80 5.96 15.87", "Br 0.54 8.98 15.87", "Br 8.71 0.61 15.72", "Br -1.82 6.68 15.72", "Br 3.44 3.64 15.72"], "others": ["H 7.14 3.50 14.48", "H 1.55 0.47 14.48", "H 1.88 6.53 14.48", "H 4.35 1.98 14.36", "H -0.92 5.01 14.36", "H 4.67 8.04 14.36", "Ga 2.98 4.49 13.61", "Ga -2.28 7.52 13.60", "Ga 8.24 1.46 13.60", "Ga 0.16 3.04 13.57", "Ga 5.74 6.07 13.57", "Ga 5.42 0.01 13.57", "N 7.31 3.18 13.52", "N 2.05 6.21 13.52", "N 1.72 0.15 13.52", "N 4.50 1.69 13.38", "N -0.76 4.72 13.38", "N 4.83 7.76 13.38", "N 7.44 6.25 12.64", "N 1.86 3.22 12.64", "N 4.66 4.75 12.64", "N -0.92 1.71 12.64", "N -0.60 7.78 12.64", "N 7.12 0.19 12.64", "Ga 5.59 3.05 12.60", "Ga 2.77 1.52 12.60", "Ga 8.35 4.55 12.60", "Ga 0.33 6.08 12.60", "Ga 3.09 7.58 12.60", "Ga 0.00 0.02 12.60"]}, "run_times": ["r²SCAN+rVV10 relaxation of the starting surface in our DFT code, with other functionals' single points (144 atoms): 1,325 s on 16 vCPUs (Intel Xeon).", "r²SCAN+rVV10 relaxations of a gas in our DFT code, with other functionals' single points, 6 runs (2 to 4 atoms): 29 to 321 s each on 8 vCPUs (AMD EPYC, Intel Xeon).", "r²SCAN+rVV10 relaxations with the treatment undone, in our DFT code (144 atoms): 606 s on 16 vCPUs (AMD EPYC).", "HSE06 single points in our DFT code, from r²SCAN+rVV10's states, 2 runs (132 to 144 atoms): 49 to 75 s each on one H100.", "basin hopping on the learned potentials PET-MAD-XS and PET-MAD-S (1.6), 2 runs (132 atoms): 2,299 to 2,807 s each on 16 vCPUs (Intel Xeon).", "r²SCAN+rVV10 relaxations of a coverage's candidates in our DFT code, with other functionals' single points (132 atoms): 856 s on 16 vCPUs (AMD EPYC).", "relaxations with a learned potential, and not DFT, 3 runs (132 atoms): 1 to 2 s each on one shared H100.", "r²SCAN+rVV10 relaxations of the surfaces that products leave behind, in our DFT code, with other functionals' single points (128 atoms): 528 s on 16 vCPUs (AMD EPYC)."]}